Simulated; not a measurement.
{"formula": "Ba2MgPd2Al", "space_group": "Ibam", "property": "Bader charges", "method": {"name": "r²SCAN+rVV10, with Bader's analysis of the density", "program": "our DFT code", "known_error": "In our tests on over 100 crystals, our DFT code's and VASP's mean charges of an element differed by 0.01 e in the median, and by about 0.3 e at most, in perchlorates, where our DFT code's match a calculation with all the electrons."}, "notes": ["A Bader charge is not an oxidation state: in a salt it's usually smaller, and in an alloy it also counts how the atoms share the space.", "Our own script averages the atoms' charges, and gives any maximum of the density on a bond between two like atoms of a non-metal or metalloid to those atoms.", "Electrons between the atoms, as in an electride, count as an atom's unless the density has a maximum there."], "structure": {"cell": {"a": 6.104, "b": 17.418, "c": 6.22}, "sites": [["Ba", "8j", 0.2509, 0.1638, 0], ["Mg", "4a", 0, 0, 0.25], ["Pd", "8j", 0.2279, 0.4157, 0], ["Al", "4b", 0.5, 0, 0.25]], "relaxed_in": "r²SCAN+rVV10", "starting_structure": "a calculated one from the Alexandria database"}, "values": {"mean_charges_e": {"Ba": 1.02, "Mg": 1.44, "Pd": -2.42, "Al": 1.37}, "mean_basin_volumes_Å3": {"Ba": 33.8, "Mg": 7.5, "Pd": 39.7, "Al": 11.0}}, "ground_state": {"method": "r²SCAN+rVV10", "program": "our DFT code", "energy_above_hull_meV_per_atom": 36, "magnetic_order": "none"}, "run_times": {"this_property": ["Our DFT code, r²SCAN+rVV10 single point with Bader charges (12 atoms, 256 k-points): 26 s on 16 vCPUs (AMD EPYC)."]}}